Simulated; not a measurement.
{"formula": "Sc3AgC", "space_group": "Imma", "property": "relaxed structure and formation energy", "method": {"name": "r²SCAN", "program": "dft", "known_error": "On alloys and other crystals with few anions or none in our tests, it missed measured formation enthalpies by 0.05 eV per atom and volumes by 1.5% on average. Its competing phases and elements may have used any of our builds. Put on one zero, their energies agreed within 0.13 meV per atom in nine of ten, but about one magnetic run in fifty ended in another state."}, "notes": ["The hull is built from a list of measured and predicted phases of these elements, in the same method. Most of those were relaxed by a learned potential and then loosely by DFT, which in a few left the potential's cell as it was.", "In our tests the cohesive energies of 22 transition metals missed by 0.4 eV per atom on average, and a compound carries its elements' errors in proportion.", "The states at the Fermi level are averaged over about 0.1 eV.", "A label such as Sc1 counts that element's sites, in the structure's order.", "The formation energy is relative to hcp Sc (ferromagnetic in r²SCAN, unlike the real metal; the moments lower that metal by about 40 meV per Sc atom), fcc Ag and graphite."], "values": {"formation_energy_eV_per_atom": -0.475, "energy_above_hull_meV_per_atom": 0, "cohesive_energy_eV_per_atom": 4.99, "band_gap_eV": 0.0, "states_at_fermi_level_per_eV_per_atom": 0.96, "unenhanced_sommerfeld_coefficient_mJ_per_K2_per_mol_of_atoms": 2.27, "density_g_per_cm3": 4.64, "volume_Å3_per_atom": 18.23, "magnetic_order": "none", "dimensions_of_bonding": 3, "is_polar": false, "nearest_neighbours_Å": {"Sc–C": 2.26, "Sc–Ag": 2.78}, "neighbours": {"Sc1": "2 C at 2.26 Å (157° apart), 3 Ag (1 at 2.78 and 2 at 3.26 Å) and 8 Sc at 3.22 Å", "Sc2": "2 C at 2.29 Å (164° apart), 4 Ag (2 at 2.94 and 2 at 3.42 Å) and 8 Sc (6 at 3.22 and 2 at 3.25 Å)", "Ag": "11 Sc at 2.78 to 3.42 Å", "C": "6 Sc (2 at 2.26 and 4 at 2.29 Å) [CSc₆ octahedron]"}, "lowest_mixture_of_other_formulas": [{"formula": "Sc2C", "space_group": "R-3m", "share_of_atoms": 0.6, "formation_energy_eV_per_atom": -0.579, "structure_is_by_analogy": true}, {"formula": "ScAg", "space_group": "Pm-3m", "share_of_atoms": 0.4, "formation_energy_eV_per_atom": -0.266, "structure_is_from": "the Materials Project"}], "energy_above_that_mixture_meV_per_atom": -21}, "structure": {"cell": {"a": 6.441, "b": 8.884, "c": 6.371}, "sites": [["Sc", "4e", 0, 0.25, 0.0696], ["Sc", "8g", 0.25, 0.536, 0.25], ["Ag", "4e", 0, 0.25, 0.5063], ["C", "4a", 0, 0, 0]], "relaxed_in": "r²SCAN", "before_relaxation": {"source": "a calculated one from the Open Quantum Materials Database", "space_group": "Imma", "cell": {"a": 6.45, "b": 8.91, "c": 6.4}, "sites": [["Sc", "4e", 0, 0.25, 0.0671], ["Sc", "8g", 0.25, 0.5344, 0.25], ["Ag", "4e", 0, 0.25, 0.5052], ["C", "4a", 0, 0, 0]]}}, "notes_on_the_results": {"notes": ["DFT reaches this structure both by itself and after a learned potential has taken the relaxation's first steps. No distortion of lower symmetry was looked for, except any that an order of spins or orbitals brings, so the crystal may be unstable against one.", "Another structure of this formula, one from OQMD in space group I4/mcm, is level with the crystal, and has nearly the same volume.", "No lower state came from starting with parallel or opposed spins. The first, coarse run had moments, which died in the relaxation."]}, "run_times": {"relaxation_and_ground_state": ["The learned potential PET-MAD, first guess at the structure, which DFT may not use (10 atoms): 12 s on 4 vCPUs (AMD EPYC).", "r²SCAN single point, 9 runs (10 atoms): from 11 s (6×6×6 k-mesh, light settings) to 49 s (6×6×6 k-mesh, spin-polarised, light settings) on 4 vCPUs (AMD EPYC), summing to 4.5 min.", "r²SCAN single point, 8 runs (spin-polarised, light settings): from 18 s (10 atoms, 6×6×6 k-mesh) to 26 s (20 atoms, 108 k-points) on 16 vCPUs (AMD EPYC), summing to 2.9 min.", "r²SCAN relaxation, 3 runs (10 atoms, spin-polarised): from 14 s (72 k-points, 4 steps) to 33 s (6×6×6 k-mesh, 8 steps) on 16 vCPUs (AMD EPYC), summing to 80 s.", "r²SCAN single point with band energies (10 atoms, 6×6×6 k-mesh, bands at 188 k-points): 11 s on 16 vCPUs (AMD EPYC).", "Together these used 89 vCPU-minutes."]}}